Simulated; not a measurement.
{"formula": "LaCrSbO6", "space_group": "Cc", "property": "Bader charges", "method": {"name": "r²SCAN+U (U = 1 eV on Cr), with Bader's analysis of the density", "program": "our DFT code", "known_error": "In our tests on over 100 crystals, our DFT code's and VASP's mean charges of an element differed by 0.01 e in the median, and by about 0.3 e at most, in perchlorates, where our DFT code's match a calculation with all the electrons."}, "notes": ["Sites are numbered by element in the order of the structure's list, and are given only where an element's atoms differ by 0.05 e or more.", "A Bader charge is not an oxidation state: in a salt it's usually smaller, and in an alloy it also counts how the atoms share the space.", "Our own script averages the atoms' charges, and gives any maximum of the density on a bond between two like atoms of a non-metal or metalloid to those atoms.", "The values leave out spin–orbit coupling.", "The remaining notes are on the crystal's structure and ground state.", "In our tests on oxides, the gap in r²SCAN with a U missed measured ones by 0.5 eV on average, and was about as often too wide as too narrow.", "r²SCAN+U can choose the wrong magnetic order, or give one to a crystal that really has none.", "With a U, an order of the d orbitals can distort a crystal far more than it really does."], "caution": "The crystal's structure or ground state is in some doubt; see the notes after the results.", "structure": {"cell": {"a": 5.131, "b": 8.992, "c": 10.411, "beta": 90.74}, "sites": [["La", "4a", 0, 0.0049, 0], ["Cr", "4a", 0.0004, 0.3355, 0.2501], ["Sb", "4a", 0.0109, 0.3356, 0.75], ["O", "4a", 0.1355, 0.4978, 0.1439], ["O", "4a", 0.1896, 0.1875, 0.1474], ["O", "4a", 0.2118, 0.1878, 0.6447], ["O", "4a", 0.322, 0.3127, 0.3525], ["O", "4a", 0.3288, 0.3145, 0.8561], ["O", "4a", 0.3933, 0.0109, 0.8548]], "relaxed_in": "r²SCAN+U (U = 1 eV on Cr)", "starting_structure": "a calculated one from the Alexandria database"}, "values": {"mean_charges_e": {"La": 2.31, "Cr": 2.1, "Sb": 3.05, "O": -1.24}, "charges_of_unlike_sites_e": {"O1": -1.27, "O2": -1.26, "O3": -1.2, "O4": -1.26, "O5": -1.27, "O6": -1.2}, "mean_basin_volumes_Å3": {"La": 19.3, "Cr": 6.8, "Sb": 9.0, "O": 14.2}}, "ground_state": {"method": "r²SCAN+U", "program": "our DFT code", "energy_above_hull_meV_per_atom": 22, "magnetic_order": "antiferromagnetic"}, "notes_on_the_results": {"notes": ["The remaining notes are on the crystal's structure and ground state.", "The crystal's relaxation began in space group P-31c with 18 atoms in the primitive cell, and didn't keep that symmetry.", "Learned potentials relaxed some other structures of this formula and put them higher, and DFT didn't calculate them, so one may still be lower."]}, "run_times": {"this_property": ["Our DFT code, r²SCAN+U single point with Bader charges (36 atoms, 90 k-points, spin-polarised): 81 s on 16 vCPUs (AMD EPYC)."]}}